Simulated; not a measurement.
{"material": "amorphous In₉₁Si₉ oxide", "family": "amorphous oxide semiconductors", "design": {"base": "In", "second": "Si", "second_percent": 9, "third": null, "third_percent": 0, "fourth": null, "fourth_percent": 0}, "nominal_atomic_percent": {"In": 35.76, "O": 60.71, "Si": 3.54}, "method": "One cell of this glass, which learned potentials quenched from the melt and DFT then relaxed. One cell's values scatter about the glass's. Springs kept the hot anions from pairing. So fast a quench leaves more disorder than a real glass has, and the composition may really crystallise or unmix. VASP then calculated the cells in r²SCAN+rVV10 at one k-point, without spin. A cell counts as relaxed if no force is over 0.15 eV/Å. A learned potential proposes how the ions follow a strain or a field, and directions in which it slides are pinned. That can leave one cell's modulus a fifth too high. The moduli are Voigt's averages, an upper bound. Neighbours are counted within 1.32 times the cation's usual distance to its three nearest anions, and their means are over the cations. The mean bond length averages each kind of bond's median. The formation energy is from the elements' crystals and molecules, whose runs had their own cutoff and k-meshes, with no correction. The electrons' responses are plain r²SCAN's. ε∞ is from our DFT code, by perturbation theory on a 3×3×3 mesh, with the cells as VASP had relaxed them. The ions' part of κ is VASP's, with Born charges from a finite field at one k-point. The spectrum is VASP's, of independent electrons on a 3×3×3 mesh, with the empty bands raised by HSE06's shift. Tauc's line is fitted where α is 30,000 to 200,000 per cm, and no gap is given where it ends well below the cells' lowest transitions. The index is at 633 nm, from our DFT code's ε∞, with that spectrum's dispersion.", "check_against_measurements": {"summary": "Against measurements on dense films and bulk glasses of oxides and oxynitrides, this method's mean error, and its root-mean-square error in a change, were: density 1% low and 5% (45 cases); Young's modulus 18% low and 21% (29 cases); index 1% high and 3% (34 cases); dielectric constant κ 3% low and 37% (76 cases); Tauc gap 13% low and 23% (31 cases, and 1 with no value). Over amorphous materials of all sorts, they were 1% high and 2% for 50 bond lengths, and 1% high and 13% for 53 coordination numbers. No formation energy or thermal conductivity was compared. Those cases had ε∞ from VASP's finite field at one k-point, so the index and κ with our DFT code's ε∞ haven't been compared with measurements.", "properties": {"density": {"bar": "met", "least_change_taken_as_resolved": "12%"}, "Young's modulus": {"bar": "missed, with an error in a change of 21% (23% among films), against a bar of 11% and 64% for predicting no change", "least_change_taken_as_resolved": "26%"}, "refractive index": {"bar": "missed, with an error in a change of 4.1% among films, against a bar of 3.5% and 19% for predicting no change", "least_change_taken_as_resolved": "7%"}, "dielectric constant κ": {"bar": "missed, with an error in a change of 37% (45% among films), against a bar of 15% and 90% for predicting no change", "least_change_taken_as_resolved": "57%"}, "mean bond length": {"bar": "missed, with an error in a change of 2.7% among films, against a bar of 2% and 22% for predicting no change", "least_change_taken_as_resolved": "4%"}, "mean coordination number": {"bar": "missed, with an error in a change of 13% (15% among films), against a bar of 10% and 69% for predicting no change", "least_change_taken_as_resolved": "17%"}}}, "atoms_in_the_cell": {"In": 36, "O": 60, "Si": 3}, "density_g_per_cm3": 6.532, "youngs_modulus_gpa": 106.046, "mean_coordination": 5.41, "mean_bond_length_angstrom": 2.129, "formation_energy_ev_per_atom": -1.892, "static_dielectric_constant": 14.6, "refractive_index": 2.152, "bulk_modulus_gpa": 98.878, "shear_modulus_gpa": 40.131, "electronic_dielectric_constant": 4.335, "hse06_gap_between_levels_at_gamma_ev": 2.166, "failures": [], "structure_from_the_learned_potential": {"cubic_cell_side_angstrom": 10.964, "positions_angstrom": {"In": [[6.202, 0.627, 0.697], [1.99, 2.245, 6.122], [7.564, 6.764, 7.276], [5.01, 3.574, 0.063], [7.61, 9.682, 6.106], [1.485, 4.13, 9.151], [7.909, 0.881, 3.503], [5.445, 5.764, 2.816], [10.539, 3.203, 3.894], [1.306, 10.066, 8.012], [9.201, 8.976, 1.322], [4.72, 2.761, 4.03], [3.771, 1.355, 8.669], [2.491, 2.317, 1.261], [6.962, 6.644, 10.563], [8.934, 6.463, 3.96], [8.786, 4.322, 9.17], [3.669, 6.698, 10.764], [3.373, 10.175, 0.309], [10.625, 7.24, 9.674], [4.587, 7.141, 5.615], [10.556, 1.318, 10.715], [0.345, 4.796, 1.174], [8.712, 9.81, 9.255], [10.682, 5.239, 6.507], [9.83, 1.813, 7.706], [5.361, 9.376, 8.643], [4.346, 10.699, 5.774], [8.063, 3.833, 1.871], [7.199, 3.868, 5.488], [6.947, 1.563, 8.436], [1.307, 8.232, 5.128], [4.97, 4.486, 7.643], [2.143, 5.158, 3.89], [6.24, 9.167, 2.962], [2.19, 10.702, 3.295]], "O": [[8.089, 7.731, 5.494], [5.281, 7.971, 10.231], [9.069, 10.74, 4.807], [10.762, 1.618, 5.843], [2.664, 6.687, 5.113], [9.401, 6.109, 8.055], [10.704, 3.668, 8.003], [5.292, 3.065, 6.099], [3.179, 4.634, 10.443], [7.593, 10.507, 1.956], [0.894, 2.897, 0.01], [9.271, 2.213, 2.564], [2.78, 8.27, 1.047], [10.962, 5.297, 10.219], [8.579, 7.978, 10.485], [6.124, 5.691, 6.144], [10.585, 8.986, 8.658], [8.437, 0.183, 7.562], [3.947, 6.381, 7.747], [6.739, 5.491, 8.799], [7.353, 8.71, 8.038], [1.382, 5.746, 7.662], [6.327, 10.553, 4.619], [3.102, 9.508, 4.623], [0.357, 9.966, 5.916], [4.881, 10.343, 1.739], [1.089, 3.917, 5.265], [6.712, 10.816, 9.82], [1.345, 3.556, 2.627], [1.023, 8.771, 3.03], [0.432, 0.846, 8.826], [7.983, 3.083, 7.372], [3.341, 10.132, 9.232], [1.909, 0.31, 1.335], [5.373, 5.671, 0.764], [6.788, 2.535, 3.845], [8.048, 7.878, 2.591], [2.101, 7.296, 9.527], [4.229, 3.078, 1.994], [0.05, 7.886, 0.81], [3.25, 1.38, 4.509], [4.005, 1.418, 10.78], [7.275, 5.11, 3.397], [9.638, 10.539, 0.076], [6.733, 2.591, 0.79], [9.204, 4.428, 5.188], [5.407, 2.936, 9.037], [2.127, 8.31, 7.151], [1.669, 6.243, 2.082], [2.646, 0.484, 7.014], [2.868, 3.142, 7.859], [4.184, 4.791, 4.084], [5.149, 7.597, 3.614], [8.9, 2.214, 9.699], [10.848, 6.659, 4.915], [5.185, 8.872, 6.569], [8.232, 5.017, 0.137], [9.859, 4.93, 2.599], [0.363, 0.608, 3.676], [5.36, 0.405, 7.562]], "Si": [[2.418, 6.941, 7.962], [1.369, 7.832, 1.764], [10.629, 0.164, 5.051]]}}, "structure_relaxed_by_dft": {"cubic_cell_side_angstrom": 10.959, "positions_angstrom": {"In": [[6.209, 0.624, 0.703], [1.994, 2.25, 6.117], [7.561, 6.759, 7.269], [5.003, 3.571, 0.068], [7.603, 9.681, 6.106], [1.484, 4.125, 9.147], [7.904, 0.879, 3.503], [5.441, 5.762, 2.816], [10.538, 3.191, 3.893], [1.313, 10.063, 8.015], [9.203, 8.963, 1.329], [4.715, 2.76, 4.03], [3.766, 1.359, 8.659], [2.475, 2.319, 1.264], [6.961, 6.638, 10.565], [8.928, 6.456, 3.956], [8.786, 4.318, 9.167], [3.665, 6.699, 10.761], [3.373, 10.18, 0.303], [10.618, 7.235, 9.661], [4.585, 7.138, 5.613], [10.558, 1.307, 10.727], [0.341, 4.809, 1.172], [8.707, 9.807, 9.253], [10.68, 5.242, 6.498], [9.835, 1.808, 7.71], [5.36, 9.369, 8.641], [4.341, 10.692, 5.768], [8.059, 3.83, 1.874], [7.193, 3.864, 5.49], [6.94, 1.563, 8.429], [1.312, 8.231, 5.123], [4.97, 4.481, 7.646], [2.139, 5.158, 3.89], [6.235, 9.162, 2.957], [2.191, 10.697, 3.286]], "O": [[8.086, 7.732, 5.483], [5.279, 7.973, 10.238], [9.064, 10.735, 4.811], [10.76, 1.622, 5.838], [2.662, 6.682, 5.118], [9.396, 6.107, 8.048], [10.71, 3.664, 7.989], [5.277, 3.057, 6.098], [3.169, 4.637, 10.445], [7.595, 10.497, 1.954], [0.889, 2.896, 0.007], [9.271, 2.204, 2.556], [2.778, 8.278, 1.041], [10.957, 5.295, 10.209], [8.579, 7.972, 10.482], [6.115, 5.686, 6.139], [10.579, 8.982, 8.641], [8.437, 0.184, 7.554], [3.948, 6.379, 7.769], [6.732, 5.485, 8.8], [7.351, 8.702, 8.037], [1.382, 5.748, 7.659], [6.323, 10.554, 4.61], [3.102, 9.498, 4.618], [0.373, 9.971, 5.912], [4.869, 10.345, 1.75], [1.093, 3.92, 5.265], [6.71, 10.81, 9.818], [1.34, 3.56, 2.623], [1.013, 8.772, 3.029], [0.445, 0.845, 8.833], [7.976, 3.082, 7.369], [3.339, 10.12, 9.221], [1.885, 0.308, 1.323], [5.369, 5.663, 0.76], [6.786, 2.532, 3.843], [8.032, 7.859, 2.581], [2.09, 7.304, 9.53], [4.228, 3.053, 1.992], [0.049, 7.871, 0.807], [3.236, 1.377, 4.496], [3.982, 1.421, 10.772], [7.268, 5.101, 3.403], [9.645, 10.521, 0.079], [6.729, 2.594, 0.794], [9.2, 4.423, 5.189], [5.405, 2.931, 9.042], [2.137, 8.313, 7.146], [1.683, 6.243, 2.076], [2.642, 0.488, 7.008], [2.876, 3.158, 7.848], [4.174, 4.784, 4.075], [5.143, 7.595, 3.607], [8.904, 2.204, 9.696], [10.848, 6.66, 4.9], [5.184, 8.866, 6.566], [8.234, 5.01, 0.14], [9.854, 4.929, 2.602], [0.363, 0.614, 3.666], [5.36, 0.404, 7.554]], "Si": [[2.418, 6.944, 7.966], [1.371, 7.832, 1.762], [10.627, 0.168, 5.046]]}}, "run_times": ["melt and quench on the learned potential PET-MAD-S 1.6, 2 runs (99 atoms): 2,994 to 3,432 s each on 16 vCPUs (AMD EPYC).", "melt and quench on the learned potential PET-MAD-S 1.6 (99 atoms): 9,247 s on 4 vCPUs (AMD EPYC).", "r²SCAN response to a field in our DFT code, 4 runs (99 to 102 atoms): 25 to 28 s each on one H100."]}